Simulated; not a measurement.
{"formula": "Ba2RhIr3Sb4", "space_group": "P-4m2", "property": "orbital make-up of the electronic states", "method": {"name": "r²SCAN, with Löwdin's projections of the states", "program": "our DFT code", "known_error": "In our tests on 61 crystals, our DFT code and VASP agreed within 0.05 eV on a centre and 1 point on a share nine times in ten, but another choice of orbitals often changes a share by 10 to 60% of itself, and typically moves a centre by 0.1 eV, or by 0.3 for an early metal's d and 0.7 for a metal's p."}, "notes": ["Our DFT code projects the states on free atoms' orbitals, made orthogonal by Löwdin's method, and our own script averages over energy, so counts and shares are approximate.", "A shell's centre is the mean energy of the middle 80% of its filled states, over all its element's atoms, and its marks are the means around their 10% and 90% points. Its count includes its share of the bonds, so a formally empty shell has one too.", "Energies are from the Fermi level, and states are counted down to −12 eV, or −17 for Ba 5p, Sb 5s and Sb 5p. A shell may have gaps between its marks, so its centre is a mean and needn't be a level. Weight in a distant band can pull a mark far out, and the centre too.", "Densities of states are of both spins, and are converged to about 5%, except beside narrow peaks and in dips. Those at the Fermi level are averaged over about 0.1 eV, so beside a steep edge they take in its tail.", "The rest of the states lies in shells that aren't named, such as most elements' outer s, or in no orbital, as between the atoms. Most metals' empty p shells aren't projected on, so their neighbours' counts and shares take in part of that weight.", "The empty d shell of Ba is projected on for the shares, and not for the counts.", "The d shell of Ba is wide enough to take in part of the neighbours' states, so its weight at the Fermi level can be too high.", "These states are calculated without spin–orbit coupling, which would split Ba 5p, Ir 5d and Sb 5p.", "The remaining notes are on the crystal's structure and ground state.", "The magnetic orders were compared without spin–orbit coupling, which is strong on Rh, and can change which is lowest."], "caution": "The crystal's structure or ground state is in some doubt; see the notes after the results.", "values": {"filled_shells": {"Ba 5p": {"electrons_per_atom": 6.0, "centre_eV": -13.23, "lower_mark_eV": -13.5, "upper_mark_eV": -11.7}, "Rh 4d": {"electrons_per_atom": 8.5, "centre_eV": -2.44, "lower_mark_eV": -4.3, "upper_mark_eV": -1.1}, "Ir 5d": {"electrons_per_atom": 8.3, "centre_eV": -2.61, "lower_mark_eV": -4.6, "upper_mark_eV": -1.0}, "Sb 5s": {"electrons_per_atom": 1.6, "centre_eV": -10.01, "lower_mark_eV": -11.7, "upper_mark_eV": -5.2}, "Sb 5p": {"electrons_per_atom": 3.5, "centre_eV": -3.8, "lower_mark_eV": -6.5, "upper_mark_eV": -0.8}}, "states_at_the_fermi_level_per_eV_per_atom": 0.48, "mean_states_per_eV_per_atom_in_ranges_from_the_fermi_level": {"−1.5 to 0 eV": 0.62, "−0.3 to 0 eV": 0.53, "0 to 0.3 eV": 0.52, "0 to 1.5 eV": 0.44}, "shares_at_the_fermi_level_percent": {"Ir 5d": 30, "Sb 5p": 29, "Ba 5d": 16, "Rh 4d": 15, "Sb 5s": 2, "the rest": 7}, "states_at_the_fermi_level_per_eV_per_atom_of_its_element": {"Ba 5d": 0.39, "Rh 4d": 0.73, "Ir 5d": 0.48, "Sb 5s": 0.024, "Sb 5p": 0.34}}, "structure": {"cell": {"a": 4.679, "c": 10.577}, "sites": [["Ba", "2g", 0, 0.5, 0.2505], ["Rh", "1a", 0, 0, 0], ["Ir", "1b", 0.5, 0.5, 0], ["Ir", "2g", 0, 0.5, 0.6192], ["Sb", "1c", 0.5, 0.5, 0.5], ["Sb", "1d", 0, 0, 0.5], ["Sb", "2g", 0, 0.5, 0.8738]], "relaxed_in": "r²SCAN", "starting_structure": "a calculated one from the Alexandria database"}, "ground_state": {"method": "r²SCAN", "program": "our DFT code", "energy_above_hull_meV_per_atom": 32, "magnetic_order": "ferromagnetic", "kind_of_order_is_decided_in_this_method": false}, "notes_on_the_results": {"notes": ["Within 1.5 eV of the Fermi level the density of states, per eV and atom and averaged over about 0.1 eV, is highest (0.76) at −1.20 eV. Within 1.5 eV of the Fermi level it is lowest (0.22) at +1.40 eV.", "The remaining notes are on the crystal's structure and ground state.", "The magnetic order is undecided, since the lowest states are too close to rank with confidence. DFT often gives a metal weak moments that the real one lacks, so this one's may not be real."]}, "run_times": {"this_property": ["Our DFT code, r²SCAN single point with density of states, 2 runs (10 atoms, 256 k-points, 1,372-point k-mesh for the density of states, spin-polarised): 86 to 96 s each on 16 vCPUs (AMD EPYC).", "Of these, the runs added for the analysis of the shells (methods run: r²SCAN) used 26 vCPU-minutes.", "Of these, the runs added for the analysis of the Fermi level (methods run: r²SCAN) used 23 vCPU-minutes.", "A calculation may also rest on runs that weren't added for it."]}}